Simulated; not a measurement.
{"formula": "WO2", "space_group": "P2_1/c", "property": "relaxed structure and ground state", "method": {"name": "revPBE+D3", "program": "dft", "in_general": "The crystal is relaxed with density functional theory in a plane-wave PAW code, using revPBE+D3, with spin. That is revPBE, a GGA functional, with the D3(BJ) correction for dispersion forces. DFT starts from a learned potential's guess (PET-MAD or PET-OMat) where that lies near the starting structure, and from the starting structure too where the guess goes far. A few collinear magnetic orders are tried wherever a moment survives, and the relaxation keeps the starting symmetry unless such an order lowers it. All this is at 0 K, for perfectly ordered crystals, without zero-point energy, spin–orbit coupling or a Hubbard U."}, "values": {"volume_Å3_per_atom": 11.18, "density_g_per_cm3": 10.68, "formation_energy_eV_per_atom": -1.779, "band_gap_eV": 0.0, "magnetic_order": "none"}, "structure": {"cell": {"a": 5.583, "b": 4.925, "c": 5.68, "beta": 120.77}, "sites": [["W", "4e", 0.2303, 0.0065, 0.2163], ["O", "4e", 0.1137, 0.72, 0.3785], ["O", "4e", 0.3904, 0.1988, 0.5939]], "relaxed_in": "revPBE+D3", "starting_structure": "a guess that was made from an entry of the Crystallography Open Database, and that a learned potential may have relaxed", "before_relaxation": {"space_group": "P2_1/c", "cell": {"a": 5.564, "b": 4.899, "c": 5.664, "beta": 120.44}, "sites": [["W", "4e", 0.2309, 0.0088, 0.2162], ["O", "4e", 0.1138, 0.7212, 0.3793], ["O", "4e", 0.3901, 0.1981, 0.5916]]}}, "notes_on_the_results": {"notes": ["Relaxed WO₂: space group P2_1/c, 12 atoms in the primitive cell, 11.18 Å³ per atom, 10.68 g/cm³", "Neighbours: W has 6 O at 1.97 to 2.08 Å and 1 W at 2.49 Å [WO₆ octahedron, angles 83 to 104°]. O1 has 3 W (1 at 1.97, 1 at 2.01 and 1 at 2.02 Å). O2 has 3 W (1 at 2.01 and 2 at 2.08 Å).", "Formation energy: −1.779 eV per atom, from bcc W (space group Im-3m) and O₂ molecules.", "Magnetism: no moments. No lower state came from starting with parallel or opposed spins.", "Band gap (revPBE+D3): none, so it is a metal. Its electrons could fill whole bands, but these overlap the next by at least 0.87 eV. The density of states at the Fermi level, averaged over about 0.1 eV, is 0.15 per eV per atom."]}, "run_times": {"this_calculation": ["The learned potential PET-MAD, first guess at the structure, which DFT may not use (12 atoms): 10 s on 4 vCPUs (Intel Xeon).", "revPBE+D3 single point, 10 runs: from 5 s (12 atoms, 120 k-points, light settings) to 12 s (24 atoms, 72 k-points, spin-polarised, light settings) on 4 vCPUs (AMD EPYC), summing to 77 s.", "revPBE+D3 single point (12 atoms, 672 k-points): 9 s on 16 vCPUs (AMD EPYC).", "revPBE+D3 relaxation (12 atoms, 288 k-points, 7 steps): 9 s on 16 vCPUs (Intel Xeon).", "revPBE+D3 single point with band energies (12 atoms, 320 k-points, bands at 442 k-points): 12 s on 16 vCPUs (Intel Xeon).", "s-dftd3, D3 dispersion energies at several volumes (12 atoms): 1 s on 4 vCPUs (Intel Xeon).", "Together these used 14 vCPU-minutes."]}}